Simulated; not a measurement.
{"formula": "KNiNpSe3", "space_group": "P2_1/m", "property": "Mössbauer parameters", "of": {"nucleus": "237Np"}, "method": {"name": "r²SCAN+rVV10", "program": "dft", "known_error": "In our tests its isomer shifts missed 6 measured ones by 6 mm/s on average, of a range of 92."}, "notes": ["The parameters are for atoms at rest. They are calculated with harder PAW data than usual. Velocities are for the γ ray of 59.54 keV. The coupling is eQVzz, for the ground level's tabulated quadrupole moment Q of +3886 mb (Stone, IAEA, INDC(NDS)-0833, 2021).", "The isomer shift is against NpAl₂, from the density at the nucleus by a straight line that is fitted to the measured shifts of 6 sites. So few sites, of which only one is in a metal, make the known error itself unsure. The one of Np(VI) was missed by 16 mm/s when it was left out of the fit. We haven't compared this nucleus's calculated couplings with measured ones.", "Spin–orbit coupling is left out, which can move the gradients at and beside Np. In our tests it moved some heavy elements' by next to nothing, and Bi's in Bi₂Se₃ by over half.", "The gradients are those of the magnetic state, whose order, uneven filling of the orbitals or slight distortion can give a site a gradient or an asymmetry that the structure's symmetry forbids.", "The remaining notes are on the crystal's structure and ground state.", "A partly filled 5f shell has several states in r²SCAN, and a calculation can end in one that is up to 0.1 eV per atom above the lowest, with another gap and another ranking of the magnetic orders.", "The ground state's moments on neptunium are the spins alone, without the orbital moments that spin–orbit coupling brings. The real moments on neptunium, and their order, may be quite different, or they may vanish.", "r²SCAN puts the filled 5f levels of neptunium too high and the empty ones too low, which can close a gap.", "Without a U, r²SCAN+rVV10 can turn an insulating sulfide or selenide with moments into a metal, as r²SCAN did GaV₄S₈ in our tests, though most such metals had no gap in HSE06 either.", "r²SCAN+rVV10 can give a metal moments that are too large, or that the real one lacks, and can choose the wrong order."], "caution": "The crystal's structure or ground state is in some doubt; see the notes after the results.", "values": {"sites": {"Np": {"isomer_shift_mm_per_s": 11, "quadrupole_coupling_mm_per_s": null}}}, "structure": {"cell": {"a": 9.065, "b": 4.076, "c": 9.271, "beta": 106.31}, "sites": [["K", "2e", 0.1909, 0.25, 0.2315], ["Ni", "2e", 0.0788, 0.25, 0.5855], ["Np", "2e", 0.6738, 0.25, 0.1604], ["Se", "2e", 0.1114, 0.25, 0.853], ["Se", "2e", 0.5501, 0.25, 0.8345], ["Se", "2e", 0.8076, 0.25, 0.4772]], "relaxed_in": "r²SCAN+rVV10", "starting_structure": "a calculated one from the Alexandria database"}, "ground_state": {"method": "r²SCAN+rVV10", "program": "dft", "energy_above_hull_meV_per_atom": 43, "magnetic_order": "antiferromagnetic", "kind_of_order_is_decided_in_this_method": false}, "notes_on_the_results": {"notes": ["At Np the calculation gives a quadrupole coupling eQVzz of +15.22 mm/s, from Vzz = +7.78 at 35° to its shortest bond (to Se) and η = 0.27 (a coarser mesh of k-points changes it by 2.54 mm/s), with Vzz in 10²¹ V/m².", "No quadrupole coupling is given as a value, since the f shell may be partly filled, and this calculation can't be relied on for which of its orbitals are filled.", "No hyperfine field is given, since at Np it usually comes mostly from the 5f electrons' orbital moment, which needs spin–orbit coupling.", "The remaining notes are on the crystal's structure and ground state.", "The magnetic order is undecided, since the lowest states are too close to rank with confidence."]}, "run_times": {"this_property": ["r²SCAN+rVV10 single point with electric field gradients, with its SCF unconverged (24 atoms, 288 k-points, spin-polarised, 800 eV cutoff): 30 min on 32 vCPUs (Intel Xeon).", "r²SCAN+rVV10 single point with electric field gradients, 2 runs (24 atoms, spin-polarised, 800 eV cutoff): 32 min (288 k-points) and 49 min (144 k-points) on 32 vCPUs (Intel Xeon).", "Together these used 59 vCPU-hours."]}}